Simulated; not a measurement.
{"formula": "Tl2MgUTe4", "space_group": "P2/m", "property": "magnetic ground state among collinear orders", "method": {"name": "r²SCAN+rVV10", "program": "dft", "known_error": "On compounds of Ce, Yb and the actinides in our tests, it told rightly whether a magnet has a net moment or is an antiferromagnet in 29 of 41, and gave moments to 30 of 43 that have no magnetic order. Its competing phases and elements may have used any of our builds. Put on one zero, their energies agreed within 0.13 meV per atom in nine of ten, but about one magnetic run in fifty ended in another state."}, "notes": ["The moments are spins alone, and a site's is that within a sphere whose radius is about 0.4 of its atom's shortest bond.", "A label such as Te1 counts that element's sites, in the structure's order.", "The values with spin–orbit coupling rest on a further run, with no atom moved and the spins started along c. All the others leave it out. A small change in an actinide's spin doesn't show that the coupling matters little.", "A partly filled 5f shell has several states in r²SCAN, and a calculation can end in one that is up to 0.1 eV per atom above the lowest, with another gap and another ranking of the magnetic orders. In our tests, r²SCAN's volumes for metals with moments on uranium ran from 4% too small to 7% too large.", "The moments on uranium are the spins alone, without the orbital moment, which opposes the spin and is usually as large or larger. The real moments on uranium, and their order, may be quite different, and in many such metals they vanish.", "DFT can miss strong correlation in the 5f bands of uranium, so the real states at the Fermi level may be quite different.", "r²SCAN+rVV10 can give a metal moments that are too large, or that the real one lacks, and can choose the wrong order."], "caution": "Some of these results are doubtful; see the notes after them.", "structure": {"cell": {"a": 7.474, "b": 4.396, "c": 8.472, "beta": 107.59}, "sites": [["Tl", "1a", 0, 0, 0], ["Tl", "1e", 0.5, 0.5, 0], ["Mg", "1f", 0, 0.5, 0.5], ["U", "1g", 0.5, 0, 0.5], ["Te", "2m", 0.2299, 0, 0.7055], ["Te", "2n", 0.2595, 0.5, 0.2832]], "relaxed_in": "r²SCAN+rVV10", "starting_structure": "a calculated one from the Alexandria database"}, "values": {"magnetic_order": "antiferromagnetic", "kind_of_order_is_decided_in_this_method": false, "net_moment_μB_per_formula_unit": 0.0, "site_moments_μB": {"U": [2.23, -2.23], "Te1": [0.06, -0.06], "Te2": [0.07, -0.07]}, "with_spin_orbit": {"sizes_of_spin_moments_μB": {"U": 2.08}}, "without_it_on_the_same_k_points": {"sizes_of_spin_moments_μB": {"U": 2.22}}, "list_of_orders": [{"order": "the ground state's order (spins opposed in none of the U–U pairs at 4.39 Å, none at 7.48 Å and all at 8.48 Å)", "energy_meV_per_magnetic_atom": -5.5}, {"order": "spins opposed in none of the U–U pairs at 4.39 Å, half at 7.48 Å and all at 8.48 Å", "energy_meV_per_magnetic_atom": -5.3}, {"order": "spins opposed in none of the U–U pairs at 4.39 Å, all at 7.48 Å and all at 8.48 Å", "energy_meV_per_magnetic_atom": -4.3}, {"order": "spins opposed in none of the U–U pairs at 4.39 Å, all at 7.48 Å and none at 8.48 Å", "energy_meV_per_magnetic_atom": -3.1}, {"order": "parallel spins", "energy_meV_per_magnetic_atom": 0}, {"order": "spins opposed in all of the U–U pairs at 4.39 Å, none at 7.48 Å and all at 8.48 Å", "energy_meV_per_magnetic_atom": 0.7}]}, "ground_state": {"method": "r²SCAN+rVV10", "program": "dft", "energy_above_hull_meV_per_atom": 23}, "notes_on_the_results": {"notes": ["By their coarse meshes of k-points, the list's energies can be several meV off.", "The magnetic order is undecided, since the lowest states are too close to rank with confidence. One of them has a net moment of 2.0 μB per formula unit, and the values are for another. Spins are parallel out to 7.47 Å, and opposed in all of the U–U pairs at 8.47 Å and in none at 8.67 Å. The spins form alternating (001) layers, 8.1 Å apart.", "This is the lowest state found from ten collinear starts. The list's distances and energies, per U, are from rougher runs with fewer k-points, on the structure relaxed from parallel spins. With the two compared states relaxed and with the full k-points, this state lies 1.7 meV per U below parallel spins. The list leaves out further states, from +0.8 up."]}}